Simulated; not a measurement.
{"formula": "Ni5ZnAl4", "space_group": "P4/mmm", "property": "Bader charges", "method": {"name": "r²SCAN, with Bader's analysis of the density", "program": "our DFT code", "known_error": "In our tests on over 100 crystals, our DFT code's and VASP's mean charges of an element differed by 0.01 e in the median, and by about 0.3 e at most, in perchlorates, where our DFT code's match a calculation with all the electrons."}, "notes": ["Sites are numbered by element in the order of the structure's list, and are given only where an element's atoms differ by 0.05 e or more.", "A Bader charge is not an oxidation state: in a salt it's usually smaller, and in an alloy it also counts how the atoms share the space.", "Our own script averages the atoms' charges, and gives any maximum of the density on a bond between two like atoms of a non-metal or metalloid to those atoms.", "Electrons between the atoms, as in an electride, count as an atom's unless the density has a maximum there."], "values": {"mean_charges_e": {"Ni": -1.56, "Zn": 0.2, "Al": 1.9}, "charges_of_unlike_sites_e": {"Ni1": -1.88, "Ni2": -1.85, "Ni3": -1.11}, "mean_basin_volumes_Å3": {"Ni": 16.6, "Zn": 11.4, "Al": 5.7}}, "structure": {"cell": {"a": 2.859, "c": 14.312}, "sites": [["Ni", "1a", 0, 0, 0], ["Ni", "2g", 0, 0, 0.2005], ["Ni", "2g", 0, 0, 0.3981], ["Zn", "1d", 0.5, 0.5, 0.5], ["Al", "2h", 0.5, 0.5, 0.1003], ["Al", "2h", 0.5, 0.5, 0.301]], "relaxed_in": "r²SCAN", "starting_structure": "a calculated one from the Alexandria database"}, "ground_state": {"method": "r²SCAN", "program": "our DFT code", "energy_above_hull_meV_per_atom": 1, "magnetic_order": "none"}, "run_times": {"this_property": ["Our DFT code, r²SCAN single point with Bader charges (10 atoms, 864 k-points): 39 s on 4 vCPUs (AMD EPYC)."]}}